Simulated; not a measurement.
{"formula": "Zn2SnSiP4", "space_group": "I-4", "property": "shifts of the vibrations at Γ with pressure", "method": {"name": "harmonic modes at Γ, from force constants by perturbation theory in r²SCAN, in cells with 2% less and more volume, with the shape and atoms relaxed", "program": "The DFT code, with our own scripts for the modes and their slopes", "known_error": "In our tests on 14 insulators without moments, half of 62 measured slopes, all under 10 cm⁻¹ per GPa, were met within 0.4, and nine in ten within 1.1."}, "notes": ["A Grüneisen parameter is −d ln ν/d ln V, and a slope is that times the frequency over the bulk modulus, both at zero pressure and 0 K.", "In our tests, two codes' Grüneisen parameters differed by up to 0.15 for lines above 170 cm⁻¹, and mostly by up to 0.4 for those from 90 to 150, and none under 90 was compared. For a line near 90 cm⁻¹ that pressure softens fast, they were −5.9 and −4.4.", "Polar modes are taken at their transverse frequencies.", "The values leave out spin–orbit coupling.", "The remaining notes are on the crystal's structure and ground state.", "The gap in r²SCAN is typically 20 to 30% too narrow, by our tests."], "values": {"highest_mode_slope_cm-1_per_GPa": 7.3, "highest_mode_gruneisen_parameter": 1.32, "least_gruneisen_parameter_of_modes_from_50_cm-1": -0.6, "modes": [{"frequency_cm-1": 97, "symmetry": "E", "allowed_in": "Raman and infrared", "gruneisen_parameter": -0.6, "slope_cm-1_per_GPa": -0.7, "kinetic_energy_and_motion": "Zn 58%, Sn 20%, P 19%"}, {"frequency_cm-1": 109, "symmetry": "B", "allowed_in": "Raman and infrared", "gruneisen_parameter": 0.4, "slope_cm-1_per_GPa": 0.5, "kinetic_energy_and_motion": "Zn 46%, Sn 42%"}, {"frequency_cm-1": 133, "symmetry": "B", "allowed_in": "Raman and infrared", "gruneisen_parameter": 0.6, "slope_cm-1_per_GPa": 0.9, "kinetic_energy_and_motion": "Zn 76%"}, {"frequency_cm-1": 139, "symmetry": "E", "allowed_in": "Raman and infrared", "gruneisen_parameter": 0.3, "slope_cm-1_per_GPa": 0.5, "kinetic_energy_and_motion": "Zn 47%, Sn 31%, P 15%"}, {"frequency_cm-1": 221, "symmetry": "E", "allowed_in": "Raman and infrared", "gruneisen_parameter": 1.35, "slope_cm-1_per_GPa": 3.6, "kinetic_energy_and_motion": "Zn 42%, P 29%, Si 23%; stretches Zn–P"}, {"frequency_cm-1": 265, "symmetry": "B", "allowed_in": "Raman and infrared", "gruneisen_parameter": 1.05, "slope_cm-1_per_GPa": 3.4, "kinetic_energy_and_motion": "P 30%, Zn 27%, Si 23%"}, {"frequency_cm-1": 312, "symmetry": "A", "allowed_in": "Raman", "gruneisen_parameter": 1.29, "slope_cm-1_per_GPa": 4.9, "kinetic_energy_and_motion": "P 100%; stretches Zn–P"}, {"frequency_cm-1": 317, "symmetry": "E", "allowed_in": "Raman and infrared", "gruneisen_parameter": 1.66, "slope_cm-1_per_GPa": 6.4, "kinetic_energy_and_motion": "P 82%, Zn 16%; stretches Zn–P"}, {"frequency_cm-1": 320, "symmetry": "A", "allowed_in": "Raman", "gruneisen_parameter": 1.23, "slope_cm-1_per_GPa": 4.8, "kinetic_energy_and_motion": "P 100%"}, {"frequency_cm-1": 328, "symmetry": "B", "allowed_in": "Raman and infrared", "gruneisen_parameter": 1.2, "slope_cm-1_per_GPa": 4.8, "kinetic_energy_and_motion": "P 82%; stretches Zn–P"}, {"frequency_cm-1": 344, "symmetry": "E", "allowed_in": "Raman and infrared", "gruneisen_parameter": 1.14, "slope_cm-1_per_GPa": 4.8, "kinetic_energy_and_motion": "P 83%"}, {"frequency_cm-1": 363, "symmetry": "A", "allowed_in": "Raman", "gruneisen_parameter": 1.2, "slope_cm-1_per_GPa": 5.3, "kinetic_energy_and_motion": "P 100%"}, {"frequency_cm-1": 378, "symmetry": "B", "allowed_in": "Raman and infrared", "gruneisen_parameter": 1.25, "slope_cm-1_per_GPa": 5.7, "kinetic_energy_and_motion": "P 89%; stretches Zn–P"}, {"frequency_cm-1": 457, "symmetry": "B", "allowed_in": "Raman and infrared", "gruneisen_parameter": 1.27, "slope_cm-1_per_GPa": 7.0, "kinetic_energy_and_motion": "Si 55%, P 45%; stretches Si–P"}, {"frequency_cm-1": 458, "symmetry": "E", "allowed_in": "Raman and infrared", "gruneisen_parameter": 1.32, "slope_cm-1_per_GPa": 7.3, "kinetic_energy_and_motion": "Si 59%, P 41%; stretches Si–P"}], "bulk_modulus_GPa": 82, "percent_change_of_axes_for_1_percent_of_volume": {"a": 0.34, "c": 0.31}}, "structure": {"cell": {"a": 5.512, "c": 10.9}, "sites": [["Zn", "2a", 0, 0, 0], ["Zn", "2c", 0, 0.5, 0.25], ["Sn", "2b", 0, 0, 0.5], ["Si", "2d", 0, 0.5, 0.75], ["P", "8g", 0.2284, 0.2482, 0.8667]], "relaxed_in": "r²SCAN", "starting_structure": "a calculated one from the Open Quantum Materials Database"}, "ground_state": {"method": "r²SCAN", "program": "dft", "energy_above_hull_meV_per_atom": 9, "magnetic_order": "none"}, "notes_on_the_results": {"notes": ["A separate calculation of its harmonic spectrum, by frozen waves, found no imaginary mode at its own wavevectors."]}, "run_times": {"this_property": ["r²SCAN relaxation in a fixed cell, 5 runs (8 atoms, 245 k-points): from 6 s (1 step) to 10 s (3 steps) on 16 vCPUs, summing to 39 s.", "r²SCAN DFPT Γ-point phonons with their ground state, 3 runs (8 atoms, 5×5×5 k-mesh): 14 to 22 s each on 16 vCPUs (AMD EPYC), summing to 51 s.", "Together these used 24 vCPU-minutes."]}}